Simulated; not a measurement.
{"formula": "Na3Ca2WO6", "space_group": "C2/m", "property": "magnetic ground state among collinear orders", "method": {"name": "r²SCAN+U (U = 3 eV on W)", "program": "dft", "known_error": "On oxides and halides with a U in our tests, it told rightly whether a magnet has a net moment or is an antiferromagnet in 158 of 184, missed measured ordered moments by 0.3 μB on average, and gave an order to 10 of 11 that really have none. Its competing phases and elements may have used any of our builds. Put on one zero, their energies agreed within 0.13 meV per atom in nine of ten, but about one magnetic run in fifty ended in another state."}, "notes": ["The moments are spins alone, and a site's is that within a sphere whose radius is about 0.4 of its atom's shortest bond. That holds only a third to three quarters of a 4d or 5d ion's spin.", "A label such as O2 counts that element's sites, in the structure's order.", "The values with spin–orbit coupling rest on a further run, with no atom moved and the spins started along c. All the others leave it out.", "The gap in r²SCAN+U may be too narrow, but a U on Mo or W can also open a gap in a crystal that is really a metal.", "The magnetic orders were compared without spin–orbit coupling, which is strong on W, and can change which is lowest.", "A U can give moments to a compound with one d electron that really has none, as it does the metal SrVO₃, and VO₂, whose ions really pair."], "caution": "Some of these results are doubtful; see the notes after them.", "structure": {"cell": {"a": 5.706, "b": 9.881, "c": 5.731, "beta": 109.54}, "sites": [["Na", "2a", 0, 0, 0], ["Na", "4g", 0, 0.3327, 0], ["Ca", "4h", 0, 0.17, 0.5], ["W", "2d", 0, 0.5, 0.5], ["O", "4i", 0.2864, 0, 0.6999], ["O", "8j", 0.2221, 0.3519, 0.7169]], "relaxed_in": "r²SCAN+U (U = 3 eV on W)", "starting_structure": "a calculated one, made by putting other elements into a structure from the Materials Project or the Crystallography Open Database and relaxing it with the learned potential PET-OMat"}, "values": {"magnetic_order": "antiferromagnetic", "kind_of_order_is_decided_in_this_method": true, "net_moment_μB_per_formula_unit": 0.0, "site_moments_μB": {"W": [0.44, -0.44], "O2": [0.03, -0.03]}, "with_spin_orbit": {"sizes_of_spin_moments_μB": {"W": 0.42}}, "without_it_on_the_same_k_points": {"sizes_of_spin_moments_μB": {"W": 0.44}}, "list_of_orders": [{"order": "the ground state's order (spins opposed in none of the W–W pairs at 5.71 Å, all at 5.73 Å and all at 6.60 Å)", "energy_meV_per_magnetic_atom": -1.7}, {"order": "spins opposed in 2/3 of the W–W pairs at 5.71 Å, none at 5.73 Å and all at 6.60 Å", "energy_meV_per_magnetic_atom": -1.6}, {"order": "spins opposed in 2/3 of the W–W pairs at 5.71 Å, all at 5.73 Å and all at 6.60 Å", "energy_meV_per_magnetic_atom": -1.5}, {"order": "spins opposed in 2/3 of the W–W pairs at 5.71 Å, none at 5.73 Å and none at 6.60 Å", "energy_meV_per_magnetic_atom": -0.1}, {"order": "parallel spins", "energy_meV_per_magnetic_atom": 0}]}, "ground_state": {"method": "r²SCAN+U", "program": "dft", "energy_above_hull_meV_per_atom": 30}, "notes_on_the_results": {"notes": ["By their coarse meshes of k-points, the list's energies can be several meV off.", "The lowest calculated mixture of competing phases rests on the fitted energy of W, with which that metal's compounds are usually off by 0.1 eV for each of its atoms, and seldom by over 0.3. Alloys and other metal-rich compounds of W are left out in r²SCAN+U, and one of them might lower the mixture.", "Spins are parallel out to 5.71 Å, and opposed in all of the W–W pairs at 5.73 Å and in all at 6.60 Å. The spins form alternating (001) layers, 5.4 Å apart.", "This is the lowest state found from seven collinear starts. The list's distances and energies, per W, are from rougher runs with fewer k-points, on the structure relaxed from parallel spins. With the full k-points, and relaxed only where that promised a gain, this state lies 1.7 meV per W below parallel spins. Relaxing this order promised next to no gain, so its structure is the one to which the parallel start relaxed. The list leaves out further states, from −0.1 up.", "The electrons with a U may settle in several states, and this is the lowest that a search found in this cell."]}}